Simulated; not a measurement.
{"formula": "Ag3TeSe3Cl", "space_group": "R3m", "property": "effective masses", "method": {"name": "r²SCAN+rVV10 without spin–orbit coupling or phonons, as the bare bands' conductivity masses, averaged over each edge's carriers at 300 K", "program": "The DFT code and BoltzTraP2 26.3.1", "known_error": "In our tests against HSE06 with spin–orbit coupling, r²SCAN's mean masses were 8% off for the electrons of 12 semiconductors and 13% off for the holes of nine, which were mostly too light."}, "notes": ["A carrier's mass is the harmonic mean over directions.", "The distance to the next band is the least at one k-point, among the states within 0.1 eV of the edge.", "Spin–orbit coupling on its heavy atoms can change the masses markedly.", "Coordinates of k are in the reciprocal axes of the conventional cell.", "The remaining notes are on the crystal's structure and ground state.", "r²SCAN+rVV10 puts Cu's and Ag's filled d levels too high, so such a compound's gap is typically 0.6 to 1.1 eV too narrow, and can close."], "structure": {"cell": {"a": 8.051, "c": 11.714}, "sites": [["Ag", "9b", 0.1419, 0.8581, 0], ["Te", "3a", 0, 0, 0.6672], ["Se", "9b", 0.1572, 0.8428, 0.7752], ["Cl", "3a", 0, 0, 0.3222]], "relaxed_in": "r²SCAN+rVV10", "starting_structure": "a calculated one, made by putting other elements into a structure from the Materials Project or the Crystallography Open Database and relaxing it with the learned potential PET-OMat"}, "values": {"electron_mass_mₑ": 0.5, "electron_masses_by_direction_mₑ": {"in the ab plane": 0.4, "along c": 1.0}, "electron_density_of_states_mass_mₑ": 0.86, "effective_density_of_conduction_states_at_300_K_per_cm3": 2e+19, "conduction_bottom_at": "near k = (0, 0, 0.82)", "distance_to_the_next_conduction_band_eV": 0.13, "hole_mass_mₑ": 0.77, "hole_density_of_states_mass_mₑ": 0.72, "effective_density_of_valence_states_at_300_K_per_cm3": 1.5e+19, "valence_top_at": "zone-boundary point k = (0, 0, 1.5)", "distance_to_the_next_valence_band_eV": 0.44}, "ground_state": {"method": "r²SCAN+rVV10", "program": "dft", "energy_above_hull_meV_per_atom": 32, "magnetic_order": "none"}, "run_times": {"this_property": ["r²SCAN+rVV10 single point with band energies, 2 runs (8 atoms, 50 k-points): 11 s (bands at 1 k-point) and 23 s (bands at 35 k-points) on 4 vCPUs (Intel Xeon).", "r²SCAN+rVV10 single point with band energies, 5 runs (8 atoms, 50 k-points): from 13 s (bands at 250 k-points) to 44 s (bands at 320 k-points) on 16 vCPUs, summing to 1.8 min.", "BoltzTraP2, band interpolation and Boltzmann transport (8 atoms, 6 bands, 510 irreducible k-points): 21 s on 4 vCPUs (AMD EPYC).", "Together these used 32 vCPU-minutes."]}}